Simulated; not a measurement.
{"property": "migration barrier of a dopant or an impurity", "host": "CdTe", "host_structure": "zinc-blende", "guest": "Si", "defect": "interstitial Si", "charge": 0, "unpaired_electrons": 0, "choice_of_charge": "A rough first look in r²SCAN tried the charges +4, +2 and 0. This one was taken as the lowest of those over part of the gap. It needn't be the stable one at a given Fermi level.", "definition": "The highest point of the lowest path that was found on which the guest can travel without end in at least one direction, counted from the defect's lowest form (a form is a relaxed local minimum), at a fixed charge and spin. As for diffusion in equilibrium, the path needn't pass through that form, though a guest that starts there has to get out of it first. The guest may take a host atom's site while that atom stays beside it (within 3.3 Å for the lowest form, unless the path has a lower one, and about 4.7 Å on the way, or 0.3 Å more in the larger cell). It leaves out the energy to form the defect, and any trapping at others.", "method": "Plane-wave PAW DFT in our DFT code, on the host's r²SCAN lattice, with the supercell fixed and all atoms free. Forms were relaxed from many starts and joined by climbing-image elastic bands, in r²SCAN at 420 eV, in 64 sites with 2×2×2 k-points. The search then went on from its low forms and hops in 128 sites with one mean-value k-point. In all it took 98 relaxations and 78 bands in r²SCAN. r²SCAN's barrier is from single points on the deciding structures, at 520 eV with 2×2×2 k-points. HSE06's adds to each of those the change from r²SCAN to HSE06 in the 64-site cell, where both relaxed the forms and the bands. HSE06 had no search of its own. The barrier has no spin polarisation. Single points at 420 eV, with the searches' k-points, then tested the lowest form and the highest saddle against r²SCAN's triplet and, if that lay under 2.5 eV above, against a start with opposite spins. Warnings about magnetism can come from those. There is no zero-point, thermal, spin–orbit or added dispersion term.", "known_errors": "Against measured barriers of interstitials, r²SCAN missed 13 in covalent semiconductors, mostly silicon, by 0.11 eV on average (at worst 0.75 too low); 5 of H, Li and He in TiO₂, SnO₂ and In₂O₃ by 0.42 eV on average (at worst 1.15 too low); and 10 loosely measured ones, most in nitrides, by 0.43 eV on average (at worst 1.15 too low). HSE06 did about as well. None was of a halogen or in HfO₂, ZrO₂ or Al₂O₃, and a measured barrier can include trapping or be along a harder direction. The search can miss a lower form or path. A second one, with other random starts and twice the effort, moved 3 of 97 barriers by over 0.1 eV. VASP, on the same structures, came within 0.02 eV of 18 r²SCAN barriers of closed-shell defects in hosts with a gap, on average, and 0.11 at worst.", "migration_barrier_eV": {"r2SCAN": 0.49, "HSE06": 0.46}, "r2SCAN_barrier_is_for_travel": "in all three dimensions, to within about 0.05 eV", "directions": {"about": "These are r²SCAN's as relaxed, and those by extent count from form A. Directions and planes are in the conventional cell, and stand for their equivalents, which together may span more dimensions than one path does. All but the lowest had a lighter search, and so are upper bounds.", "r2SCAN_barriers_by_extent_of_travel_eV": {"in all three dimensions": 0.49}}, "path": {"about": "Structures and energies here are r²SCAN's as relaxed, before the final single points, and energies count from form A. A letter stands for all of a form's copies by symmetry, and a hop may be taken either way. Up to five of the lowest forms are listed, with those on the path. Other atoms than those named may lie well off their sites.", "forms": {"A": {"r2SCAN_energy_eV": 0.0, "is": "Si between the sites. Nearest to the guest are 2 Cd at 2.48 to 2.61 Å and 2 Te at 2.62 to 2.65 Å."}, "B": {"r2SCAN_energy_eV": 0.19, "is": "Si between the sites. Nearest to the guest are 1 Cd at 2.44 Å and 3 Te at 2.88 to 2.90 Å."}, "C": {"r2SCAN_energy_eV": 0.2, "is": "Si 1.0 Å from a site of Te, with a displaced Te atom 2.4 Å from it. Nearest to the guest are 1 Te at 2.44 Å and 2 Cd at 2.52 to 2.53 Å."}, "D": {"r2SCAN_energy_eV": 0.42, "is": "Si between the sites. Nearest to the guest are 1 Cd at 2.48 Å, 2 Te at 2.76 Å and 1 Te at 3.02 Å."}, "E": {"r2SCAN_energy_eV": 0.47, "is": "Si between the sites. Nearest to the guest are 1 Cd at 2.48 Å, 2 Te at 2.73 to 2.78 Å and 1 Te at 3.00 Å."}}, "hops": [{"hop": 1, "between": ["A", "C"], "largest_moves": "Si by 2.3 Å, Te by 1.5 Å, Cd by 1.4 Å and Cd by 1.3 Å", "r2SCAN_energies_along_it_eV": [0.04, 0.23, 0.47, 0.49, 0.54, 0.35, 0.22], "is_the_highest": true}, {"hop": 2, "between": ["C", "C"], "largest_moves": "Te by 1.6 Å", "r2SCAN_energies_along_it_eV": [0.2, 0.25, 0.33, 0.29, 0.21, 0.19]}, {"hop": 3, "between": ["C", "A"], "largest_moves": "Si by 1.9 Å, Te by 1.6 Å, Cd by 1.4 Å and Cd by 1.2 Å", "r2SCAN_energies_along_it_eV": [0.2, 0.25, 0.33, 0.25, 0.2, 0.06, 0.02]}], "a_sequence_of_hops_that_repeats": [1, 2, 3], "at_the_highest_saddle": "Nearest to the guest are 1 Cd at 2.54 Å, 1 Te at 2.56 Å and 2 Cd at 3.00 to 3.15 Å.", "in_HSE06": "Its value is from another path than this one, which comes close in r²SCAN."}, "r2SCAN_as_relaxed_by_sites_in_the_supercell_eV": {"64": 0.5, "128": 0.49, "64, for the larger cell's form and saddle": 0.5}, "structures": {"about": "The cells are the host's r²SCAN ones. The atoms are those within 4.5 Å of the guest, in Å from it, as r²SCAN relaxed them. The saddle needn't lie beside the lowest form.", "space_group": "F-43m (216)", "conventional_cell_ang": [[6.557, 0.0, 0.0], [0.0, 6.557, 0.0], [0.0, 0.0, 6.557]], "supercell_ang": [[0.0, 13.115, 13.115], [13.115, 0.0, 13.115], [13.115, 13.115, 0.0]], "lowest_form": ["Si 0.00 0.00 0.00", "Cd 0.69 -0.64 2.29", "Cd -1.78 1.87 0.39", "Te -0.98 -2.18 -1.07", "Te 2.23 1.05 -0.96", "Te -1.17 1.35 3.18", "Cd -2.80 -0.53 -2.55", "Cd 0.65 2.89 -2.50", "Te -1.00 1.11 -4.03", "Te -4.26 1.04 -0.72"], "highest_saddle": ["Si 0.00 0.00 0.00", "Cd 0.75 2.40 0.38", "Te -1.81 0.36 -1.77", "Cd -2.73 -1.04 0.69", "Cd 0.55 -0.89 -2.98", "Te 2.11 -2.22 -0.97", "Te 2.35 0.96 2.47", "Te -1.08 -2.49 2.45", "Cd 3.86 -0.64 0.75", "Cd 0.65 -0.74 3.93", "Cd 0.53 -3.98 0.65"]}, "warnings_in_any_run_including_those_set_aside": {"cutoff_below_recommended": "The cutoff of 420 eV is below the recommended 500 eV.", "neb_end_point": "The last end point is roughly 0.010 eV above its minimum, with a residual force of 0.0622 eV/Å, so the barrier from this end point is underestimated.", "barrier_in_doubt": "The path is highest at an end point, so it has no barrier, to the accuracy of force_tolerance.", "lost_moment": "An atom or the cell lost its initial magnetic moment."}, "run_times": ["a first look at one charge, with several r²SCAN relaxations side by side, in our DFT code (65 atoms): 2,455 s on 16 vCPUs (AMD EPYC).", "a stretch of the search, which is many r²SCAN relaxations and elastic bands, in our DFT code, 16 runs (65 to 129 atoms): 3,311 to 7,953 s each on 16 vCPUs (AMD EPYC).", "r²SCAN single point, in our DFT code, 2 runs (65 atoms): 129 to 142 s each on 16 vCPUs (AMD EPYC).", "r²SCAN single point, at the higher cutoff and on the finer mesh, in our DFT code, 8 runs (129 atoms): 287 to 440 s each on 16 vCPUs (AMD EPYC).", "relaxations in r²SCAN and then in HSE06, in our DFT code, 3 runs (65 atoms): 698 to 758 s each on 16 vCPUs (AMD EPYC).", "elastic bands in r²SCAN and then in HSE06, with their ends' relaxations, in our DFT code, 5 runs (65 atoms): 1,146 to 2,774 s each on 32 vCPUs (AMD EPYC).", "HSE06 single point, in our DFT code (65 atoms): 810 s on 16 vCPUs (AMD EPYC).", "r²SCAN single points that test a closed shell against spin-polarised states, in our DFT code (129 atoms): 1,036 s on 16 vCPUs (AMD EPYC).", "r²SCAN and HSE06 single points that test a closed shell against spin-polarised states, in our DFT code, 2 runs (65 atoms): 3,293 to 3,838 s each on 16 vCPUs (AMD EPYC).", "r²SCAN and HSE06 single points that test a closed shell against spin-polarised states, in our DFT code, 2 runs (65 atoms): 2,422 to 5,758 s each on 32 vCPUs (AMD EPYC, Intel Xeon)."]}